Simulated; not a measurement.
{"formula": "SnSiSe3", "space_group": "P2_1/c", "property": "point defect", "of": {"defect": "Al on Si's site"}, "method": {"name": "HSE06 supercell at one k-point, with the atoms held where r²SCAN+rVV10 left them after a search in PBEsol, and corrected for its size", "program": "VASP 6.6.1, with our DFT code for the band gap and the permittivities, and pydefect 0.10.1 for the correction", "known_error": "Only two deep acceptors' levels were checked, which were 0.06 and 0.13 eV deeper than measured; it binds localised holes less deeply than our study in r²SCAN, by up to 2 eV in the widest gaps."}, "notes": ["Charges from +1 to −1 were calculated, in a supercell of 60 atoms whose images lie 10.9 Å apart. There, at one mean-value k-point, away from Γ, VASP relaxed nine defect structures with PBEsol, and then, with r²SCAN+rVV10, the best at each charge that the defect held. A relaxation stops, often at its first step in the second functional, once it is predicted to gain under 4 meV more in the first or 8 meV in the second, and that gain is counted. One that runs out of steps may have up to 50 meV left. The size correction (after Kumagai and Oba) uses a static permittivity of 9 to 29 by axis.", "Only the nearest neighbours are listed, so longer bonds may be left out.", "The remaining notes are on the crystal's structure and ground state.", "The gap in r²SCAN+rVV10 is typically 20 to 30% too narrow, by our tests."], "structure": {"cell": {"a": 7.502, "b": 10.893, "c": 7.007, "beta": 105.83}, "sites": [["Sn", "4e", 0.1307, 0.0617, 0.2821], ["Si", "4e", 0.3125, 0.7151, 0.4887], ["Se", "4e", 0.0481, 0.6756, 0.9072], ["Se", "4e", 0.23, 0.5156, 0.4224], ["Se", "4e", 0.5102, 0.7237, 0.8065]], "relaxed_in": "r²SCAN+rVV10", "starting_structure": "a calculated one from the Alexandria database"}, "values": {"host_band_gap_eV": 2.21, "stable_charges": [0, -1], "further_charges_may_be_stable": true, "transition_levels": [{"charges": "0/-1", "above_valence_band_eV": 0.16, "below_conduction_band_eV": 2.05}]}, "ground_state": {"method": "r²SCAN+rVV10", "program": "our DFT code", "energy_above_hull_meV_per_atom": 10, "magnetic_order": "none"}, "notes_on_the_results": {"notes": ["VASP then ran HSE06 on four of the defect's structures and on the perfect cell, with the atoms held. Those are the states that were stable in r²SCAN or might become so, and the hybrid hasn't tested any other charge. The valence-band top is the perfect cell's highest level, moved by r²SCAN's step from its k-point to the true top, and the gap of 2.2 eV is HSE06's by our DFT code. These values leave out spin–orbit coupling, which narrows the ground state's gap by 0.04 eV.", "As the Fermi level rises through the gap, the defect's charge goes from 0 to −1. (0/−1) lies 0.16 eV above the valence-band top and 2.05 eV below the conduction-band bottom. No positive state was found to be stable in the gap (but no starting structure put a second hole into the first one's distortion).", "Counting from the valence-band top, the study from r²SCAN+rVV10's energies, in the same gap, has (0/−1) at 0.26 eV. That study's energy at a charge of 0 isn't plain r²SCAN's, whose self-interaction tends to spread a carrier. The trapped hole's energy is taken from its orbital, as calculated in the same structure without that carrier.", "At a charge of −1, it has 4 Se at 2.36 to 2.40 Å, where Si had 4 Se at 2.25 to 2.32 Å. At a charge of 0, with one unpaired electron and 64% of the atoms' spin on two Sn and three Se, it has 4 Se at 2.38 Å, where Si had 4 Se at 2.25 to 2.32 Å."]}, "run_times": {"this_property": ["Our DFT code, r²SCAN single point (20 atoms, 20 k-points): 14 s on 4 vCPUs (AMD EPYC).", "Our DFT code, r²SCAN single point (20 atoms, 90 k-points): 15 s on 16 vCPUs (AMD EPYC).", "Our DFT code, r²SCAN single point with band energies, 6 runs (20 atoms): from 10 s (20 k-points, bands at 15 k-points) to 21 s (20 k-points, bands at 62 k-points) on 16 vCPUs, summing to 86 s.", "Our DFT code, r²SCAN single point with band energies (20 atoms, 20 k-points, bands at 4 k-points): 18 s on 4 vCPUs (AMD EPYC).", "Our DFT code, HSE06 single point with band energies (20 atoms, 20 k-points, bands at 4 k-points): 3.2 min on 32 vCPUs (Intel Xeon).", "Our DFT code, r²SCAN DFPT Γ-point phonons, permittivity and Born charges with their ground state (20 atoms, 36 k-points, further k-points of its own for the field's response): 4.3 min on 16 vCPUs (Intel Xeon).", "pydefect, finite-size charge corrections, 13 runs: 2 to 3 s each on 4 vCPUs, summing to 32 s.", "Its runs, timed or not, include those on the perfect crystal, and the semilocal search for the defect's structures."]}}